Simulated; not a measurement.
{"material": "amorphous SiO₂/largely crystalline HfO₂ with an oxide layer of 75% Sm and 25% Rb", "family": "dipole layers between amorphous silica and largely crystalline hafnia", "design": {"dopant": "Rb", "codopant": "Sm", "share": 75}, "added_cations_1e14_per_cm2": {"Rb": 1.81, "Sm": 5.44}, "method": "Learned potentials made this structure. NEP89 quenched the two films, and PET-MAD relaxed them, and then, with every mass set to 25 u, melted the middle of the stack at 5000 K, held it at 3200 K for 4.5 ps, cooled it to 1400 K in 9 ps and then to 100 K, and relaxed it. r²SCAN in our DFT code at 500 eV (PAW, Γ point, dipole correction) then relaxed it for up to 12 steps, towards 0.12 eV/Å. Atoms tagged 0 stayed where the potentials put them, and those tagged 2 moved as one body. The undoped stacks' and crystalline oxides' values were calculated beforehand in our DFT code, with the same PAW files. A threshold shift is the vacuum step of a blank, which is the same stack with a layer of HfO₂, less this stack's. The learned potential is poor for open 4f shells, so it melted Y in place of Sm, and only the DFT relaxation tells the two apart. There Sm is trivalent, with its 4f electrons held in the core, so their levels are left out of the gap.", "check_against_measurements": "This method missed its check: for six elements, differences between mean shifts were 0.32 V off, where 0.25 was allowed and predicting no change gives 0.44. That supports a large change's direction, and not its size. The other quantities are unchecked. No measured shift was compared for Rb. No measured shift was compared for Sm.", "limits": "There is no silicon channel, gate metal or fixed charge, and the layer was put at the interface by hand. The potentials have no explicit long-range electrostatics. PET-MAD's energies favour large dipoles more than r²SCAN's do, so it probably exaggerates differences between layers. The slab's free faces can set its gap. The melt's height is fixed by an assumed volume for each oxide, which the added thickness mostly repeats.", "note": "This is one small glass. Its step scatters from glass to glass by 0.6 to 1.2 V, depending on the layer, so only the mean of many is a prediction. A state's shares are as our DFT code divides it among the atoms, and another division would give other shares.", "caution": "Some of these results are doubtful; see the notes after them.", "zero_of_the_shifts": "The blank only adds HfO₂ to HfO₂, which should shift nothing, yet its vacuum step lies 0.26 ± 0.05 V from that of the stack with no layer, for an unknown cause. So the zero of these shifts is unsure by about that much, and those from the blank were mostly more negative than the measured ones.", "threshold_shift_of_all_cells_V": {"mean": -0.799, "standard_error": 0.088, "cells": 126, "mean_from_the_stack_with_no_layer": -0.53}, "r2SCAN": {"vacuum_step_hafnia_less_silica_eV": -0.728, "slab_gap_eV": 4.43, "highest_filled_state_shares": {"Si": 0.0, "O": 0.94, "Hf": 0.03, "Rb": 0.0, "Sm": 0.02}, "lowest_empty_state_shares": {"Si": 0.0, "O": 0.4, "Hf": 0.59, "Rb": 0.0, "Sm": 0.0}, "threshold_shift_V": -0.513, "largest_force_left_eV_per_angstrom": 0.113, "dopants": {"Rb": {"effective_coordination_number": 6.89, "oxygen_bond_angstrom": 2.864, "share_of_its_oxygens_on_Si": 0.93, "share_of_its_oxygens_on_Hf": 0.27}, "Sm": {"effective_coordination_number": 5.07, "oxygen_bond_angstrom": 2.307, "share_of_its_oxygens_on_Si": 0.46, "share_of_its_oxygens_on_Hf": 0.61}}, "Si_O_Si_bridges": 41, "oxygens_on_one_Si": 14, "O_O_bonds": 0}, "structure_from_the_learned_potentials": {"cell_angstrom": [10.5, 10.5, 29.0], "elements": "Si Si O O O O Si Si O Si Si Si O O Si O O O O O Si Si Si O Si Si O O Si Si O Si O O O O O Si Si O O O O O O O O O O O Si O Si O O O Si O O O Si O O O O O O O O Si Si O O O O O Hf Hf Hf O O O Hf O O O O O Hf O Hf O Hf O O O O Hf O O Hf O Hf Hf Hf O O Hf Hf O Hf O O O O O Hf O O O O O Hf Hf Hf O Hf O Hf O O O O O O Hf O O O O O Hf O Hf Rb Sm O O O Sm O O Sm Rb Sm Sm O Sm O O O O", "tags": "111011101000100000101010100111110001000011100110010010100101111001100101112111111212122221212121122212221112112222121112212121122211112222221121111111111111111111", "positions_angstrom": [[3.972, 0.066, 13.086], [7.982, 1.125, 8.976], [2.003, 5.726, 9.439], [2.651, 1.291, 7.067], [5.492, 8.874, 10.207], [6.964, 9.307, 12.461], [4.119, 9.674, 10.159], [8.625, 1.405, 5.958], [0.087, 4.167, 12.924], [2.862, 2.906, 6.998], [1.826, 6.92, 8.35], [10.411, 3.842, 5.908], [4.433, 5.314, 10.224], [6.499, 3.457, 7.231], [7.624, 4.631, 7.275], [4.256, 3.054, 6.076], [7.015, 5.874, 6.451], [8.949, 10.359, 5.535], [2.343, 0.492, 13.353], [7.37, 8.236, 5.409], [10.238, 0.576, 11.092], [3.783, 0.12, 7.105], [3.049, 4.507, 9.823], [3.461, 9.398, 6.074], [6.624, 8.355, 11.259], [7.291, 8.768, 8.616], [8.755, 1.414, 7.601], [0.222, 2.001, 11.726], [4.6, 4.99, 14.497], [7.647, 3.851, 10.063], [3.015, 4.335, 14.473], [5.464, 5.426, 11.474], [2.096, 7.242, 5.204], [6.136, 8.044, 7.726], [7.091, 1.838, 5.472], [1.407, 5.507, 16.185], [9.135, 4.276, 6.821], [0.604, 6.722, 5.692], [6.324, 7.329, 6.262], [3.176, 3.6, 8.456], [4.129, 0.237, 11.409], [1.055, 10.445, 10.381], [7.166, 2.402, 9.533], [7.843, 4.937, 8.839], [9.776, 2.42, 5.326], [7.756, 8.112, 10.047], [0.83, 8.393, 11.935], [1.421, 3.504, 6.491], [3.222, 7.095, 7.527], [9.095, 3.776, 10.767], [3.409, 7.758, 6.049], [8.639, 8.682, 7.656], [9.566, 3.157, 12.215], [4.869, 7.239, 5.54], [3.032, 8.582, 10.64], [10.0, 7.893, 5.427], [8.78, 8.806, 6.008], [1.074, 8.117, 9.165], [7.026, 10.352, 8.863], [6.641, 4.376, 11.182], [1.999, 4.046, 15.78], [8.381, 2.385, 12.931], [2.576, 3.713, 11.116], [5.224, 0.85, 6.88], [3.758, 9.966, 8.566], [4.6, 6.506, 15.133], [4.752, 5.082, 12.875], [0.204, 5.249, 5.071], [0.657, 6.54, 7.309], [1.45, 8.878, 10.555], [5.748, 2.313, 6.359], [9.128, 0.818, 10.014], [7.6, 1.776, 15.732], [6.26, 2.412, 20.354], [7.918, 2.395, 23.924], [1.477, 0.662, 18.279], [7.481, 5.963, 18.03], [5.202, 4.026, 19.766], [5.126, 7.814, 19.766], [6.726, 9.23, 15.844], [3.906, 9.744, 19.562], [2.668, 5.899, 23.917], [10.073, 7.696, 19.678], [10.359, 2.397, 23.866], [3.408, 7.362, 18.911], [7.92, 5.893, 23.919], [2.661, 9.398, 23.921], [10.313, 7.65, 21.91], [9.064, 7.646, 23.496], [3.483, 9.114, 16.677], [6.477, 9.394, 22.396], [1.121, 2.39, 20.317], [9.065, 0.644, 23.498], [0.856, 5.92, 20.216], [7.59, 4.141, 22.107], [8.831, 7.723, 17.854], [9.316, 0.189, 17.65], [3.811, 0.646, 23.496], [5.063, 0.644, 21.912], [7.592, 0.642, 22.11], [2.328, 2.529, 18.665], [5.064, 7.644, 21.91], [3.811, 7.647, 23.493], [3.814, 4.146, 23.498], [2.393, 9.193, 18.391], [6.332, 9.372, 20.304], [4.309, 2.05, 18.712], [1.228, 5.899, 22.39], [10.152, 0.526, 19.583], [8.964, 9.404, 19.804], [6.478, 5.893, 22.395], [7.591, 7.646, 22.108], [5.063, 4.145, 21.913], [10.315, 0.646, 21.911], [9.843, 0.335, 14.771], [10.36, 5.898, 23.864], [4.862, 8.484, 15.449], [0.351, 8.116, 14.659], [6.424, 0.499, 18.08], [2.341, 7.65, 22.102], [2.343, 0.649, 22.105], [5.117, 0.91, 13.841], [6.477, 2.392, 22.396], [5.387, 0.635, 19.757], [1.225, 9.399, 22.391], [0.714, 3.845, 18.228], [7.667, 9.483, 17.667], [10.355, 9.399, 23.866], [1.228, 2.398, 22.393], [2.666, 2.398, 23.922], [9.146, 2.29, 19.475], [8.486, 5.484, 16.476], [1.019, 9.272, 20.137], [5.988, 5.925, 20.17], [5.102, 9.394, 23.864], [9.065, 4.143, 23.494], [5.108, 2.394, 23.87], [5.11, 5.898, 23.87], [7.913, 9.395, 23.929], [2.342, 4.148, 22.107], [6.256, 7.696, 18.081], [10.051, 4.001, 19.839], [10.314, 4.144, 21.908], [0.553, 9.739, 13.658], [9.783, 6.384, 10.709], [5.845, 2.488, 16.68], [6.254, 4.255, 18.055], [2.988, 3.521, 16.946], [6.146, 6.869, 11.707], [9.662, 1.842, 16.217], [9.622, 10.241, 12.307], [1.007, 2.895, 15.256], [7.522, 0.572, 13.776], [2.3, 6.605, 13.036], [10.156, 6.869, 16.218], [2.113, 5.731, 18.384], [3.273, 4.268, 19.521], [1.903, 2.859, 12.955], [5.532, 3.964, 15.213], [0.896, 7.684, 18.04], [8.867, 5.663, 19.474], [4.055, 9.034, 13.71]]}, "structure_after_r2SCAN": {"cell_angstrom": [10.5, 10.5, 29.0], "elements": "Si Si O O O O Si Si O Si Si Si O O Si O O O O O Si Si Si O Si Si O O Si Si O Si O O O O O Si Si O O O O O O O O O O O Si O Si O O O Si O O O Si O O O O O O O O Si Si O O O O O Hf Hf Hf O O O Hf O O O O O Hf O Hf O Hf O O O O Hf O O Hf O Hf Hf Hf O O Hf Hf O Hf O O O O O Hf O O O O O Hf Hf Hf O Hf O Hf O O O O O O Hf O O O O O Hf O Hf Rb Sm O O O Sm O O Sm Rb Sm Sm O Sm O O O O", "tags": "111011101000100000101010100111110001000011100110010010100101111001100101112111111212122221212121122212221112112222121112212121122211112222221121111111111111111111", "positions_angstrom": [[4.038, -0.226, 13.162], [8.052, 1.063, 8.983], [2.01, 5.731, 9.439], [2.651, 1.291, 7.067], [5.532, 8.82, 10.16], [7.009, 9.196, 12.408], [4.154, 9.615, 10.154], [8.625, 1.405, 5.958], [0.279, 4.062, 12.865], [2.862, 2.906, 6.998], [1.826, 6.92, 8.35], [10.411, 3.842, 5.908], [4.485, 5.334, 10.127], [6.499, 3.457, 7.231], [7.624, 4.631, 7.275], [4.256, 3.054, 6.076], [7.015, 5.874, 6.451], [8.949, 10.359, 5.535], [2.391, 0.064, 13.366], [7.37, 8.236, 5.409], [10.317, 0.475, 11.034], [3.783, 0.12, 7.105], [3.091, 4.534, 9.784], [3.461, 9.398, 6.074], [6.651, 8.262, 11.21], [7.291, 8.768, 8.616], [8.755, 1.414, 7.601], [0.257, 1.948, 11.542], [4.666, 4.667, 14.354], [7.721, 3.828, 10.057], [3.126, 3.937, 14.328], [5.495, 5.357, 11.396], [2.096, 7.242, 5.204], [6.136, 8.044, 7.726], [7.091, 1.838, 5.472], [1.399, 4.99, 15.939], [9.135, 4.276, 6.821], [0.604, 6.722, 5.692], [6.324, 7.329, 6.262], [3.176, 3.6, 8.456], [4.185, 0.113, 11.481], [1.205, 10.378, 10.445], [7.298, 2.348, 9.579], [7.843, 4.937, 8.839], [9.776, 2.42, 5.326], [7.789, 8.073, 10.008], [0.872, 8.231, 11.886], [1.421, 3.504, 6.491], [3.222, 7.095, 7.527], [9.177, 3.819, 10.742], [3.409, 7.758, 6.049], [8.639, 8.682, 7.656], [9.702, 3.133, 12.151], [4.869, 7.239, 5.54], [3.101, 8.48, 10.61], [10.0, 7.893, 5.427], [8.78, 8.806, 6.008], [1.094, 8.13, 9.141], [7.026, 10.352, 8.863], [6.649, 4.276, 11.14], [2.048, 3.559, 15.554], [8.519, 2.347, 12.841], [2.676, 3.692, 11.052], [5.224, 0.85, 6.88], [3.758, 9.966, 8.566], [4.579, 6.113, 15.1], [4.748, 4.964, 12.755], [0.204, 5.249, 5.071], [0.657, 6.54, 7.309], [1.528, 8.79, 10.56], [5.748, 2.313, 6.359], [9.243, 0.581, 9.899], [7.618, 1.437, 15.664], [6.262, 1.757, 20.108], [7.928, 1.732, 23.682], [1.469, 0.042, 18.056], [7.435, 5.274, 17.819], [5.193, 3.362, 19.526], [5.139, 7.171, 19.536], [6.884, 8.621, 15.788], [3.899, 9.102, 19.433], [2.678, 5.237, 23.676], [10.096, 7.058, 19.469], [10.37, 1.735, 23.625], [3.427, 6.789, 18.677], [7.93, 5.231, 23.677], [2.672, 8.736, 23.68], [10.324, 6.988, 21.668], [9.075, 6.984, 23.255], [3.595, 8.709, 16.564], [6.488, 8.732, 22.155], [1.119, 1.732, 20.072], [9.076, -0.019, 23.257], [0.826, 5.262, 19.963], [7.601, 3.479, 21.866], [8.802, 7.034, 17.776], [9.303, -0.465, 17.503], [3.822, -0.017, 23.255], [5.074, -0.018, 21.67], [7.603, -0.02, 21.869], [2.318, 1.911, 18.427], [5.075, 6.981, 21.668], [3.822, 6.985, 23.252], [3.824, 3.484, 23.257], [2.418, 8.606, 18.203], [6.393, 8.727, 19.989], [4.261, 1.385, 18.466], [1.239, 5.237, 22.149], [10.198, -0.117, 19.377], [8.998, 8.77, 19.654], [6.488, 5.231, 22.154], [7.602, 6.983, 21.867], [5.074, 3.482, 21.672], [10.326, -0.017, 21.669], [9.892, 0.066, 14.747], [10.371, 5.236, 23.622], [5.013, 8.036, 15.402], [0.392, 7.815, 14.549], [6.385, -0.126, 17.834], [2.352, 6.987, 21.861], [2.353, -0.014, 21.864], [4.96, 0.773, 14.036], [6.487, 1.729, 22.155], [5.369, 0.004, 19.497], [1.236, 8.736, 22.15], [0.666, 3.164, 17.934], [7.678, 8.858, 17.693], [10.366, 8.736, 23.624], [1.239, 1.735, 22.152], [2.677, 1.736, 23.681], [9.192, 1.66, 19.099], [8.495, 4.801, 16.307], [1.038, 8.644, 19.932], [5.983, 5.269, 19.946], [5.113, 8.732, 23.623], [9.075, 3.48, 23.252], [5.119, 1.732, 23.629], [5.121, 5.236, 23.628], [7.924, 8.732, 23.688], [2.353, 3.485, 21.866], [6.201, 7.006, 17.83], [10.053, 3.368, 19.607], [10.325, 3.481, 21.667], [0.598, 9.482, 13.649], [9.781, 6.393, 10.647], [5.59, 1.878, 16.24], [6.146, 3.651, 17.803], [3.014, 3.036, 16.753], [6.21, 6.773, 11.652], [9.651, 1.555, 16.386], [9.721, 10.151, 12.26], [1.103, 2.402, 15.002], [7.812, 0.411, 13.665], [2.21, 6.245, 12.973], [10.091, 6.35, 15.97], [2.168, 5.118, 18.124], [3.246, 3.573, 19.353], [2.111, 2.482, 12.766], [5.685, 3.656, 14.948], [0.898, 7.126, 17.825], [8.803, 4.91, 19.278], [4.315, 8.742, 13.655]]}, "notes_on_the_results": {"known_limit": "Where our DFT code holds a lanthanide's 4f shell in the core, it uses pslibrary's PAW files with an added f projector. That projector was set by agreement with VASP, so a repeat in VASP isn't wholly independent. "}, "run_times": ["melt and quench of 2 cells with the learned potential PET-MAD, 64 runs (162 atoms): 2,104 to 6,999 s each on 4 vCPUs (AMD EPYC, Intel Xeon).", "r²SCAN relaxation in our DFT code, 127 runs (162 atoms): 196 to 1,359 s each on 16 vCPUs (AMD EPYC, Intel Xeon).", "HSE06 single point in our DFT code, 4 runs (162 atoms): 490 to 1,117 s each on 16 vCPUs (AMD EPYC, Intel Xeon)."]}